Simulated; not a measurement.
{"formula": "Pb3P2S8", "space_group": "P2_13", "property": "surface energy and band edges", "of": {"face": "(1 0 0)", "termination": "S (out of 3 S), with S at 0.34 Å, Pb at 0.68 Å, 2 S (out of 3 S) at 0.90 Å and P at 1.20 Å beneath it as cut"}, "method": {"name": "r²SCAN+rVV10 on a slab, with HSE06 for the band edges that are marked so", "program": "dft", "known_error": "In our tests on ten faces, ionisation energies were on average 0.4 eV off in HSE06 and 0.8 in r²SCAN, and up to 1.1 and 1.7 too low (MgO), and seven faces' affinities 0.3 and 0.4 eV off on average, and up to 0.9 and 1.2; the surface energy is untested."}, "notes": ["The cut isn't flat, but goes round some atoms.", "The cut breaks 10.0 Pb–S (2.96 to 3.15 Å) bonds per nm², for the two new faces together.", "The slab is bare and stoichiometric. A learned potential (PET-OMat) chose its cut and starting positions, from which r²SCAN+rVV10 relaxed it, with its middle held. A reconstruction may have been missed.", "The remaining notes are on the crystal's structure and ground state.", "The gap in r²SCAN+rVV10 is typically 20 to 30% too narrow, by our tests.", "With spin–orbit coupling a gap in r²SCAN+rVV10 is usually too narrow, so it needn't be nearer the real one than the gap without."], "caution": "The crystal's structure or ground state is in some doubt; see the notes after the results.", "structure": {"cell": {"a": 10.931}, "sites": [["Pb", "12b", 0.0071, 0.2753, 0.8878], ["P", "4a", 0.4014, 0.4014, 0.4014], ["P", "4a", 0.6765, 0.6765, 0.6765], ["S", "4a", 0.2936, 0.2936, 0.2936], ["S", "4a", 0.7864, 0.7864, 0.7864], ["S", "12b", 0.0081, 0.745, 0.342], ["S", "12b", 0.0197, 0.701, 0.0377]], "relaxed_in": "r²SCAN+rVV10", "starting_structure": "a calculated one from the Materials Project", "slab": {"atoms": 104, "thickness_A": 21.9, "surface_cell": {"a": 10.93, "b": 10.93, "gamma": 90.0}}}, "values": {"surface_energy_J_per_m2": 0.34, "ionisation_energy_eV": 6.14, "electron_affinity_eV": 3.67, "ionisation_energy_hse06_eV": 6.47, "electron_affinity_hse06_eV": 3.47, "gap_at_face_eV": 2.47, "tensile_surface_stress_averaged_over_directions_N_per_m": 0.0, "outer_atoms_move_out_from_slab_middle_A": {"S": 0.16}}, "ground_state": {"method": "r²SCAN+rVV10", "program": "dft", "energy_above_hull_meV_per_atom": 0, "magnetic_order": "none"}, "notes_on_the_results": {"notes": ["The values leave out spin–orbit coupling, which takes the crystal's gap from 2.47 to 2.07 eV, and can move both band edges.", "The remaining notes are on the crystal's structure and ground state.", "The ground state's band edges weren't searched for again with spin–orbit coupling, so its gap with that may be too wide."]}, "run_times": {"this_property": ["The learned potential PET-OMat, first guess at the structure, which DFT may not use (52 atoms): 9 s on 4 vCPUs (AMD EPYC).", "The learned potential PET-OMat, screening and relaxations of candidate slabs, 5 runs: from 10 s (at most 128 atoms) to 5.3 min (at most 200 atoms, 4 faces) on 16 vCPUs (Intel Xeon), summing to 15 min.", "r²SCAN+rVV10 relaxation in a fixed cell, 10 runs (cell with vacuum): from 95 s (52 atoms, 4 k-points, 9 steps) to 10 min (156 atoms, 4 k-points, 11 steps) on 16 vCPUs (Intel Xeon), summing to 57 min.", "r²SCAN+rVV10 single point, 16 runs: from 18 s (52 atoms, 12 k-points) to 4.7 min (260 atoms, 2 k-points, cell with vacuum) on 16 vCPUs, summing to 24 min.", "r²SCAN+rVV10 single point with band energies, 7 runs: from 12 s (52 atoms, 2×2×2 k-mesh, bands at 1 k-point) to 15 min (260 atoms, 2 k-points, bands at 9 k-points, cell with vacuum) on 16 vCPUs (Intel Xeon), summing to 48 min.", "HSE06 single point with band energies (52 atoms, 4 k-points, bands at 3 k-points): 93 s on 32 vCPUs (Intel Xeon).", "HSE06 single point, 3 runs (cell with vacuum): from 2.5 min (52 atoms, 4 k-points) to 7.2 min (104 atoms, 2 k-points) on 16 vCPUs (Intel Xeon), summing to 14 min.", "Together these used 43 vCPU-hours.", "These runs were for 5 cuts of its faces together."]}}